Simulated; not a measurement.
{"formula": "La2CuZrO6", "space_group": "P2_1/m", "property": "electric field gradients and quadrupole couplings", "method": {"name": "r²SCAN+U (U = 3 eV on Cu)", "program": "dft", "known_error": "In our tests on 74 crystals, none a known magnet or with a U, 83 quadrupole couplings lay typically 10% from the measured ones, but small ones can be far off, and in four salts with nearly degenerate d orbitals Fe's Mössbauer splittings were mostly 1.6 to 3 times too large."}, "notes": ["The gradients are for atoms at rest. Vzz is the tensor's principal value of largest size. A coupling is the size of eQVzz/h, for the isotope's tabulated quadrupole moment Q (Stone, IAEA, INDC(NDS)-0833, 2021). A site's number counts its element's sites in the structure's order.", "The gradients are those of the magnetic state, whose order, uneven filling of the orbitals or slight distortion can give a site a gradient or an asymmetry that the structure's symmetry forbids. Where it makes a site's atoms differ, the largest is given. An NQR line leaves out the hyperfine field of that order, which would split it.", "The remaining notes are on the crystal's structure and ground state.", "In our tests on ten oxides and oxychlorides of divalent Cu, the gap in r²SCAN with a U missed measured ones by 0.4 eV on average, and was from 1.0 too narrow to 0.4 too wide.", "r²SCAN+U can choose the wrong magnetic order, or give one to a crystal that really has none."], "caution": "Some of these results are doubtful; see the notes after them.", "values": {"sites": {"La1": {"Vzz_1e21_V_per_m2": 3.73, "asymmetry": 0.42, "isotope": "139La", "quadrupole_coupling_size_MHz": 18.6, "highest_NQR_line_MHz": 3.91}, "La2": {"Vzz_1e21_V_per_m2": -13.9, "asymmetry": 0.59, "isotope": "139La", "quadrupole_coupling_size_MHz": 69.1, "highest_NQR_line_MHz": 14.3}, "La3": {"Vzz_1e21_V_per_m2": -21.1, "asymmetry": 0.89, "isotope": "139La", "quadrupole_coupling_size_MHz": 105, "highest_NQR_line_MHz": 20.6}, "La4": {"Vzz_1e21_V_per_m2": -13.7, "asymmetry": 0.66, "isotope": "139La", "quadrupole_coupling_size_MHz": 68.0, "highest_NQR_line_MHz": 13.9}, "Cu1": {"Vzz_1e21_V_per_m2": -16.6, "asymmetry": 0.06, "Vzz_axis": "at 89° to its shortest bond (to O)", "isotope": "63Cu", "quadrupole_coupling_size_MHz": 88.5, "highest_NQR_line_MHz": 44.3}, "Cu2": {"Vzz_1e21_V_per_m2": -16.3, "asymmetry": 0.07, "Vzz_axis": "at 89° to its shortest bond (to O)", "isotope": "63Cu", "quadrupole_coupling_size_MHz": 86.7, "highest_NQR_line_MHz": 43.4}, "Zr1": {"Vzz_1e21_V_per_m2": 5.06, "asymmetry": 0.93, "isotope": "91Zr", "quadrupole_coupling_size_MHz": 21.6, "highest_NQR_line_MHz": 5.77}, "Zr2": {"Vzz_1e21_V_per_m2": -7.2, "asymmetry": 0.72, "isotope": "91Zr", "quadrupole_coupling_size_MHz": 30.7, "highest_NQR_line_MHz": 8.5}, "O1": {"Vzz_1e21_V_per_m2": 1.76, "asymmetry": 0.6, "isotope": "17O", "quadrupole_coupling_size_MHz": 1.09, "highest_NQR_line_MHz": 0.308}, "O2": {"Vzz_1e21_V_per_m2": 1.05, "asymmetry": 0.99, "isotope": "17O", "quadrupole_coupling_size_MHz": 0.648, "highest_NQR_line_MHz": 0.172}, "O3": {"Vzz_1e21_V_per_m2": 8.55, "asymmetry": 0.06, "isotope": "17O", "quadrupole_coupling_size_MHz": 5.29, "highest_NQR_line_MHz": 1.59}, "O4": {"Vzz_1e21_V_per_m2": 7.94, "asymmetry": 0.19, "isotope": "17O", "quadrupole_coupling_size_MHz": 4.92, "highest_NQR_line_MHz": 1.46}, "O5": {"Vzz_1e21_V_per_m2": -1.97, "asymmetry": 0.64, "isotope": "17O", "quadrupole_coupling_size_MHz": 1.22, "highest_NQR_line_MHz": 0.343}, "O6": {"Vzz_1e21_V_per_m2": 1.8, "asymmetry": 0.42, "isotope": "17O", "quadrupole_coupling_size_MHz": 1.11, "highest_NQR_line_MHz": 0.323}, "O7": {"Vzz_1e21_V_per_m2": 7.76, "asymmetry": 0.22, "isotope": "17O", "quadrupole_coupling_size_MHz": 4.8, "highest_NQR_line_MHz": 1.43}, "O8": {"Vzz_1e21_V_per_m2": -2.38, "asymmetry": 0.28, "isotope": "17O", "quadrupole_coupling_size_MHz": 1.47, "highest_NQR_line_MHz": 0.435}}}, "structure": {"cell": {"a": 7.847, "b": 7.853, "c": 8.632, "beta": 91.67}, "sites": [["La", "2e", 0.2087, 0.25, 0.2394], ["La", "2e", 0.229, 0.25, 0.8049], ["La", "2e", 0.719, 0.25, 0.2292], ["La", "2e", 0.7163, 0.25, 0.7916], ["Cu", "2a", 0, 0, 0], ["Cu", "2b", 0.5, 0, 0], ["Zr", "2c", 0, 0, 0.5], ["Zr", "2d", 0.5, 0, 0.5], ["O", "2e", 0.0826, 0.25, 0.5395], ["O", "2e", 0.4706, 0.25, 0.4133], ["O", "2e", 0.5298, 0.25, 0.0136], ["O", "2e", 0.9692, 0.25, 0.9657], ["O", "4f", 0.0523, 0.5565, 0.7314], ["O", "4f", 0.2486, 0.5533, 0.4289], ["O", "4f", 0.2508, 0.0328, 0.0428], ["O", "4f", 0.4381, 0.0539, 0.7274]], "relaxed_in": "r²SCAN+U (U = 3 eV on Cu)", "starting_structure": "a calculated one from the Materials Project"}, "ground_state": {"method": "r²SCAN+U", "program": "dft", "energy_above_hull_meV_per_atom": 24, "magnetic_order": "antiferromagnetic"}, "notes_on_the_results": {"notes": ["By Löwdin's projections, Cu1's d orbitals hold 9.31 electrons, and dxy + dx²−y² − (dxz + dyz)/2 − dz² is −0.61, with z along the axis of Vzz; Cu2's d orbitals hold 9.31 electrons, and dxy + dx²−y² − (dxz + dyz)/2 − dz² is −0.60, with z along the axis of Vzz. These counts move charge from anions to cations, so they compare only between sites with like neighbours, and to about 0.03 electron. A positive imbalance makes Vzz more positive, but uneven p orbitals, which aren't counted, often outweigh it.", "Where the asymmetry is near 1, Vzz's sign and axis say little.", "The remaining notes are on the crystal's structure and ground state.", "The electrons with a U may settle in several states, and this is the lowest that a search found in this cell."]}, "run_times": {"this_property": ["r²SCAN+U single point with electric field gradients (40 atoms, 90 k-points, spin-polarised): 2.2 min on 16 vCPUs (AMD EPYC).", "r²SCAN+U single point (40 atoms, 90 k-points, spin-polarised): 2.4 min on 16 vCPUs (AMD EPYC).", "Together these used 74 vCPU-minutes."]}}